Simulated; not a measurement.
{"formula": "SrLa2Rh2", "space_group": "C2/m", "property": "Bader charges", "method": {"name": "r²SCAN, with Bader's analysis of the density", "program": "our DFT code", "known_error": "In our tests on over 100 crystals, our DFT code's and VASP's mean charges of an element differed by 0.01 e in the median, and by about 0.3 e at most, in perchlorates, where our DFT code's match a calculation with all the electrons."}, "notes": ["Sites are numbered by element in the order of the structure's list, and are given only where an element's atoms differ by 0.05 e or more.", "A Bader charge is not an oxidation state: in a salt it's usually smaller, and in an alloy it also counts how the atoms share the space.", "Our own script averages the atoms' charges, and gives any maximum of the density on a bond between two like atoms of a non-metal or metalloid to those atoms.", "Electrons between the atoms, as in an electride, count as an atom's unless the density has a maximum there."], "values": {"mean_charges_e": {"Sr": 1.17, "La": 1.18, "Rh": -1.76}, "charges_of_unlike_sites_e": {"La1": 1.23, "La2": 1.12}, "mean_basin_volumes_Å3": {"Sr": 26.6, "La": 28.1, "Rh": 36.3}}, "structure": {"cell": {"a": 15.833, "b": 4.272, "c": 9.506, "beta": 104.59}, "sites": [["Sr", "4i", 0.0315, 0, 0.2952], ["La", "4i", 0.2988, 0, 0.3665], ["La", "4i", 0.3489, 0, 0.9828], ["Rh", "4i", 0.1708, 0, 0.8232], ["Rh", "4i", 0.3254, 0, 0.684]], "relaxed_in": "r²SCAN", "starting_structure": "a calculated one from the Alexandria database"}, "ground_state": {"method": "r²SCAN", "program": "our DFT code", "energy_above_hull_meV_per_atom": 61, "magnetic_order": "none"}, "run_times": {"this_property": ["Our DFT code, r²SCAN single point with Bader charges (10 atoms, 288 k-points): 20 s on 16 vCPUs (AMD EPYC)."]}}